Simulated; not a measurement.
{"formula": "Hf3NiC", "space_group": "Cmcm", "property": "Bader charges", "method": {"name": "r²SCAN, with Bader's analysis of the density", "program": "our DFT code", "known_error": "In our tests on over 100 crystals, our DFT code's and VASP's mean charges of an element differed by 0.01 e in the median, and by about 0.3 e at most, in perchlorates, where our DFT code's match a calculation with all the electrons."}, "notes": ["Sites are numbered by element in the order of the structure's list, and are given only where an element's atoms differ by 0.05 e or more.", "A Bader charge is not an oxidation state: in a salt it's usually smaller, and in an alloy it also counts how the atoms share the space.", "Our own script averages the atoms' charges, and gives any maximum of the density on a bond between two like atoms of a non-metal or metalloid to those atoms.", "Electrons between the atoms, as in an electride, count as an atom's unless the density has a maximum there.", "The values leave out spin–orbit coupling."], "values": {"mean_charges_e": {"Hf": 1.42, "Ni": -1.98, "C": -2.26}, "charges_of_unlike_sites_e": {"Hf1": 1.32, "Hf2": 1.46}, "mean_basin_volumes_Å3": {"Hf": 14.9, "Ni": 21.3, "C": 14.1}}, "structure": {"cell": {"a": 3.282, "b": 11.133, "c": 8.771}, "sites": [["Hf", "4c", 0, 0.0667, 0.25], ["Hf", "8f", 0, 0.3687, 0.0648], ["Ni", "4c", 0, 0.7497, 0.25], ["C", "4a", 0, 0, 0]], "relaxed_in": "r²SCAN", "starting_structure": "a calculated one from the Alexandria database"}, "ground_state": {"method": "r²SCAN", "program": "our DFT code", "energy_above_hull_meV_per_atom": 10, "magnetic_order": "none"}, "run_times": {"this_property": ["Our DFT code, r²SCAN single point with Bader charges (10 atoms, 600 k-points): 64 s on 4 vCPUs (AMD EPYC)."]}}